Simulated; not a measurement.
{"property": "migration barrier, by several methods", "host": "Sc2O3", "host_structure": "bixbyite", "defect": "interstitial Fe", "charge": 1, "unpaired_electrons": 3, "definition": "The highest point of the lowest path that was found on which the guest can travel without end in at least one direction, counted from the defect's lowest form (a form is a relaxed local minimum), at a fixed charge and spin. As for diffusion in equilibrium, the path needn't pass through that form, though a guest that starts there has to get out of it first. The guest may take a host atom's site while that atom stays beside it (within 3.3 Å for the lowest form, unless the path has a lower one, and about 4.7 Å on the way, or 0.3 Å more in the larger cell). It leaves out the energy to form the defect, and any trapping at others. That path is r²SCAN's, for travel in all three dimensions. A rough first look in r²SCAN tried the charges +3, +2, +1 and 0. This one was taken as the lowest of those over part of the gap. It needn't be the stable one at a given Fermi level.", "in_every_method": "The structures are r²SCAN's, in fixed supercells on the host's r²SCAN lattice, and the other methods' values are at those. A method shares the doubts of those that it builds on. There is no zero-point, thermal or spin–orbit term, and the two functionals have no added dispersion term. The number of unpaired electrons is held. A charged cell has a uniform background, and no correction, which would nearly cancel in a barrier.", "check_against_measurements": "The only measured barriers of interstitials in oxides were of H, Li and He in TiO₂, SnO₂ and In₂O₃. The methods agreed far better with each other than with those. The search can miss a lower form or path, which no later method would mend, and a measured barrier can include trapping or be along a harder direction.", "methods": [{"method": "r²SCAN", "program": "dft", "how": "Plane-wave PAW DFT, on the host's r²SCAN lattice, with the supercell fixed and all atoms free. Forms were relaxed from many starts and joined by climbing-image elastic bands, in r²SCAN at 420 eV, in 80 sites with one mean-value k-point. The search then went on from its low forms and hops in 320 sites with the Γ point. In all it took 211 relaxations and 117 bands in r²SCAN. r²SCAN's barrier is from single points on the deciding structures, at 520 eV with one mean-value k-point. Those runs were made earlier, and aren't among the times below.", "known_error": "It missed 5 measured barriers in oxides by 0.42 eV on average (at worst 1.16 too low).", "barrier_eV": 1.28}, {"method": "HSE06", "program": "dft", "how": "r²SCAN's value, plus the change from r²SCAN to HSE06 in self-consistent single points, in 80 sites at 520 eV with one mean-value k-point.", "known_error": "It missed 5 measured barriers in oxides by 0.44 eV on average (at worst 1.17 too low).", "barrier_eV": 1.36}, {"method": "RPA+ on r²SCAN's orbitals", "program": "dft", "how": "r²SCAN's value, plus the change from r²SCAN to exact exchange with random-phase correlation and a local short-range correction, evaluated once on r²SCAN's orbitals. That is for the whole cell of 80 sites at 500 eV, without the cores' correlation, at the one k-point (½, ½, 0).", "known_error": "It missed 5 measured barriers in oxides by 0.47 eV on average (at worst 1.16 too low). Another k-point moved its change by up to 0.24 eV in a test with a small gap, and by 0.03 or less in four others.", "barrier_eV": 1.29, "each_run_with_its_scf": ["23.5 minutes on 32 vCPUs, with 26 GiB", "23.0 minutes on 32 vCPUs, with 26 GiB"]}, {"method": "RPA+ on HSE06's orbitals", "program": "dft", "how": "HSE06's value, plus the change from HSE06 to exact exchange with random-phase correlation and a local short-range correction, evaluated once on HSE06's orbitals. That is for the whole cell of 80 sites at 500 eV, without the cores' correlation, at the one k-point (½, ½, 0).", "known_error": "It missed 5 measured barriers in oxides by 0.47 eV on average (at worst 1.16 too low). Other k-points moved its change by up to 0.05 eV in five hops in Si and Ge.", "barrier_eV": 1.33, "each_run_with_its_scf": ["27.4 minutes on 32 vCPUs, with 29 GiB", "33.0 minutes on 32 vCPUs, with 29 GiB"]}, {"method": "CCSD(T) embedded in RPA+", "program": "dft", "how": "The value in RPA+ on HSE06's orbitals, plus the change when coupled cluster with singles, doubles and perturbative triples replaces it for a region around the defect, in the same cell and at the same k-point. It keeps about 8 to 11 virtual natural orbitals for each occupied one, with an MP2 correction for more. The rest of the crystal stays in RPA+.", "known_error": "It missed 5 measured barriers in oxides by 0.46 eV on average (at worst 1.13 too low). A larger region or more virtual orbitals moved it by up to 0.03 eV in five simple closed-shell hops.", "why_null": "It wasn't run, since a region of whole shells, with all the nearest neighbours of the atoms that change, would have over about 33 occupied orbitals, the limit that was set for these machines' memory.", "barrier_eV": null}], "structures": {"about": "r²SCAN's places in the smaller cell, in Å, of the atoms near the change, at the minimum and then at the saddle, where like atoms are paired by nearness. The saddle needn't lie beside the minimum, so the arrows needn't show a single hop, and an atom's periodic image may be nearer to the guest than the place that is shown.", "unit_cell_ang": [[9.835, 0.0, 0.0], [0.0, 9.835, 0.0], [0.0, 0.0, 9.835]], "supercell_ang": [[0.0, 9.835, 0.0], [9.835, 0.0, 0.0], [0.0, 0.0, -9.835]], "atoms": ["Fe 0.00 0.00 0.00 → -1.89 -2.03 -0.65", "O -1.07 -3.41 -1.17 → -0.93 -3.46 -1.18", "O -3.41 -1.17 -1.07 → -3.49 -1.08 -0.98", "O -1.48 -1.17 1.04 → -1.56 -1.10 1.04", "O -1.04 1.48 1.17 → -1.07 1.57 1.17", "O -1.17 1.04 -1.48 → -1.19 1.10 -1.53", "O 1.04 -1.48 -1.17 → 1.09 -1.54 -1.13", "O 1.17 -1.04 1.48 → 1.19 -1.08 1.56", "O 1.48 1.17 -1.04 → 1.50 1.15 -1.07", "Sc -2.46 -2.46 -2.46 → -2.65 -2.59 -2.85", "Sc 0.01 -2.58 0.36 → 0.25 -2.53 0.48", "Sc -2.58 0.36 0.01 → -2.49 0.52 0.02", "Sc 0.36 0.01 -2.58 → 0.30 -0.04 -2.44", "Sc -0.01 2.58 -0.35 → 0.01 2.47 -0.36", "Sc 2.58 -0.35 -0.01 → 2.48 -0.34 -0.01", "Sc -0.35 -0.01 2.58 → -0.35 0.03 2.45", "Sc -2.48 -4.57 -0.01 → -2.45 -4.60 0.01", "O -3.75 -3.85 -1.53 → -3.73 -3.83 -1.55", "O -1.17 -3.88 1.52 → -1.12 -3.83 1.52", "O -1.17 -1.07 -3.41 → -1.24 -1.11 -3.46", "O -3.85 -3.41 1.16 → -3.86 -3.41 1.19", "Sc -4.91 -2.48 -0.36 → -4.96 -2.47 -0.33", "Sc -2.46 -2.47 2.45 → -2.45 -2.47 2.48"]}, "run_times": ["r²SCAN single point, in the DFT code, 2 runs (81 atoms): 17 to 23 s each on 16 vCPUs (AMD EPYC).", "HSE06 single point, in the DFT code, 2 runs (81 atoms): 126 to 212 s each on 16 vCPUs (AMD EPYC).", "RPA+ single point on r²SCAN's orbitals, in the DFT code, 2 runs (81 atoms): 1,381 to 1,412 s each on 32 vCPUs (AMD EPYC).", "RPA+ single point on HSE06's orbitals, in the DFT code, 2 runs (81 atoms): 1,644 to 1,982 s each on 32 vCPUs (AMD EPYC)."]}